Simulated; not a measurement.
{"material": "amorphous Co₄₈Fe₃₀P₂₂", "nominal_atomic_percent": {"Co": 48.0, "Fe": 30.0, "P": 22.0}, "how_its_cells_were_made": "The learned potential PET-OMat-S 1.0 cooled 4 melts of about 100 atoms (starting temperature 1400 to 1800 K) at 15 to 19 K/ps, with its pressure corrected to DFT's, to 45% of their starting temperature, and then to 300 K in a few ps. VASP, in r²SCAN at one k-point, with collinear spin from a ferromagnetic start, then relaxed each glass's atoms and volume at 0 K. So fast a quench leaves more disorder than a real glass has, and the composition may really crystallise or unmix.", "cell": "Number 4 of 4. One cell's values scatter about the glass's.", "atoms_in_the_cell": {"Co": 48, "Fe": 30, "P": 22}, "structure": {"method": "A learned potential's quench, relaxed in r²SCAN by VASP.", "cubic_cell_side_angstrom": 10.409, "positions_angstrom": {"Co": [[5.1, 2.0, 5.39], [6.37, 5.88, 4.33], [4.71, 8.69, 6.82], [1.63, 1.63, 10.15], [1.32, 3.33, 8.01], [2.98, 9.35, 8.68], [0.45, 8.16, 0.68], [8.2, 9.34, 5.1], [9.26, 9.97, 9.37], [0.59, 8.27, 8.35], [7.23, 0.82, 8.89], [8.62, 7.48, 9.58], [4.44, 4.22, 4.37], [6.3, 3.52, 1.46], [0.48, 4.27, 10.08], [2.71, 1.24, 4.51], [5.27, 10.03, 8.71], [3.13, 4.95, 10.21], [1.45, 9.51, 3.15], [7.37, 5.78, 8.22], [3.4, 3.21, 6.48], [6.17, 0.21, 3.89], [8.06, 10.11, 2.43], [3.1, 1.33, 8.22], [6.94, 6.08, 0.25], [9.23, 7.04, 7.16], [2.03, 3.42, 1.32], [6.75, 3.49, 4.1], [1.51, 5.91, 1.27], [8.51, 1.54, 4.42], [1.35, 3.48, 5.02], [7.58, 3.26, 8.03], [7.52, 8.97, 7.87], [5.54, 6.93, 2.07], [7.77, 7.64, 3.05], [8.55, 0.89, 7.02], [2.46, 9.59, 0.88], [8.85, 5.44, 3.72], [5.95, 7.73, 9.11], [3.47, 5.37, 7.87], [2.24, 5.68, 3.91], [0.42, 8.33, 5.45], [0.15, 0.47, 5.51], [7.14, 9.37, 0.07], [9.79, 2.82, 6.53], [8.69, 3.37, 2.35], [4.24, 2.61, 0.17], [1.08, 5.84, 7.84]], "Fe": [[6.85, 7.33, 6.22], [8.1, 4.9, 6.02], [8.26, 1.5, 0.59], [4.66, 8.79, 0.45], [5.37, 2.14, 7.83], [9.5, 4.7, 8.09], [0.13, 5.58, 5.61], [5.76, 4.38, 6.45], [4.1, 4.66, 1.94], [0.53, 1.84, 3.2], [9.32, 6.01, 1.28], [0.66, 0.59, 7.94], [2.55, 7.54, 7.12], [2.51, 7.28, 9.76], [2.87, 8.19, 4.63], [4.03, 9.85, 2.85], [2.64, 1.22, 2.02], [4.8, 2.2, 2.94], [0.46, 4.5, 2.74], [5.55, 8.32, 4.44], [4.25, 6.37, 5.69], [5.79, 0.75, 1.12], [0.41, 7.17, 3.23], [2.24, 9.86, 6.34], [6.35, 0.08, 6.4], [5.54, 4.59, 9.32], [8.31, 4.14, 10.34], [9.64, 2.22, 9.05], [0.03, 0.28, 1.33], [2.79, 7.62, 2.12]], "P": [[4.22, 6.43, 3.58], [1.01, 9.87, 9.78], [2.68, 3.23, 3.36], [9.59, 3.5, 4.44], [9.84, 10.18, 3.62], [6.47, 2.56, 9.94], [1.69, 1.8, 6.4], [7.24, 5.34, 2.3], [4.58, 6.52, 0.2], [8.84, 8.46, 1.25], [0.17, 6.41, 9.73], [3.49, 3.4, 8.69], [8.87, 7.2, 4.95], [7.19, 1.8, 2.64], [9.63, 9.37, 7.03], [5.29, 6.39, 7.6], [6.14, 9.04, 2.21], [2.36, 5.16, 6.07], [3.84, 0.5, 10.25], [7.19, 2.42, 6.04], [4.32, 10.25, 5.15], [10.26, 2.62, 1.0]]}}, "density": {"method": "The volume that VASP's r²SCAN gave after the learned potential's quench.", "known_error": "Against 31 measured amorphous metals it was 3% high on average, and its root-mean-square error in a change was 9%.", "g_per_cm3": 7.64}}